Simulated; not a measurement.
{"formula": "NiPS3", "space_group": "C2/m", "property": "relaxed structure and ground state", "method": {"name": "optB88-vdW", "program": "VASP 6.6.1", "in_general": "The crystal is relaxed with density functional theory in VASP, a plane-wave PAW code, using optB88-vdW, a nonlocal van der Waals functional, with spin. DFT starts from a learned potential's guess (PET-MAD or PET-OMat) where that lies near the starting structure, and from the starting structure too where the guess goes far. A few collinear magnetic orders are tried wherever a moment survives, and the relaxation keeps the starting symmetry unless such an order lowers it. All this is at 0 K, for perfectly ordered crystals, without zero-point energy, spin–orbit coupling or a Hubbard U. VASP gives the energies, forces and stresses, and our own optimiser moves the atoms and the cell, with the stress corrected for the finite cutoff.", "caveats": ["This functional's exchange is a GGA's, which makes a magnetic insulator's gap far too narrow, or closes it. In our test rev-vdW-DF2 gave NiCl₂ 1.0 eV, where HSE06 gave 4.2."]}, "notes": ["This functional's exchange is a GGA's, which makes a magnetic insulator's gap far too narrow, or closes it. In our test rev-vdW-DF2 gave NiCl₂ 1.0 eV, where HSE06 gave 4.2."], "structure": {"cell": {"a": 5.836, "b": 10.11, "c": 6.598, "beta": 106.82}, "sites": [["Ni", "4g", 0, 0.1668, 0], ["P", "4i", 0.4422, 0, 0.8265], ["S", "4i", 0.2339, 0, 0.2412], ["S", "8j", 0.2523, 0.3272, 0.2408]], "relaxed_in": "optB88-vdW", "starting_structure": "a calculated one from the Materials Project", "before_relaxation": {"space_group": "C2/m", "cell": {"a": 5.82, "b": 10.084, "c": 6.896, "beta": 106.22}, "sites": [["Ni", "4g", 0, 0.1669, 0], ["P", "4i", 0.4448, 0, 0.8351], ["S", "4i", 0.2305, 0, 0.2293], ["S", "8j", 0.2492, 0.3271, 0.2292]]}}, "values": {"volume_Å3_per_atom": 18.63, "density_g_per_cm3": 3.31, "formation_energy_eV_per_atom": -0.287, "band_gap_eV": 0.59, "least_direct_gap_eV": 0.74, "magnetic_order": "antiferromagnetic", "net_spin_moment_μB_per_formula_unit": 0.0, "largest_atomic_spin_moment_μB": 1.14}, "notes_on_the_results": {"notes": ["Relaxed NiPS₃: space group C2/m, 10 atoms in the primitive cell, 18.63 Å³ per atom, 3.31 g/cm³", "Neighbours: Ni has 6 S (4 at 2.44 and 2 at 2.45 Å) [NiS₆ octahedron, angles 85 to 97°]. P has 3 S at 2.06 Å and 1 P at 2.19 Å. S1 has 1 P at 2.06 Å and 2 Ni at 2.45 Å. S2 has 1 P at 2.06 Å and 2 Ni at 2.44 Å. The shortest Ni–Ni distance is 3.37 Å.", "The strongest bonds, judged by their lengths, form layers, and the shortest contact between those is P–S at 3.70 Å.", "Formation energy: −0.287 eV per atom, from ferromagnetic fcc Ni (space group Fm-3m), black P (space group Cmce; measured enthalpies usually start from red P or else from white P, which lies higher) and orthorhombic S₈ (space group Fddd).", "Magnetism: antiferromagnetic, with no net moment. Spins are opposed in 1/3 of the Ni–Ni pairs at 3.37 Å. The spins form (010) layers 1.7 to 3.4 Å apart, two up and two down. The moments within atomic spheres, whose radii are about 0.4 of each atom's shortest bond and so grow with it, are Ni ±1.14, S2 ±0.08 μB.", "This is the lowest state found from 13 collinear starts. On the structure relaxed from parallel spins, rougher runs with fewer k-points give the states these energies in meV per Ni, by the share of Ni–Ni pairs that are opposed: this order (1/3 at 3.38 Å and none at 6.62 Å), −105; 1/3 at 3.38 Å and 1/4 at 6.62 Å, −103; 1/3 at 3.38 Å and 3/4 at 6.62 Å, −102; 1/3 at 3.38 Å and all at 6.62 Å, −102; all at 3.38 Å and half at 6.62 Å, −92; parallel, 0. With each relaxed and with the full k-points, this state lies 107 meV per Ni below parallel spins. The list leaves out further states, from −15.4 up. In the list, the state at 0 is a metal.", "Band gap (optB88-vdW): 0.59 eV, indirect. The least direct gap is 0.74 eV. That is in the zone of the magnetic cell, which is twice as large as the crystal's primitive cell and folds its bands."]}, "run_times": {"this_calculation": ["VASP, optB88-vdW single point, 8 runs (10 atoms, light settings): from 55 s (24 k-points, spin-polarised) to 3.1 min (160 k-points, spin-polarised) on 16 vCPUs, summing to 17 min.", "VASP, optB88-vdW single point, 10 runs (20 atoms, spin-polarised, light settings): from 2.6 min (96 k-points) to 4.6 min (90 k-points) on 32 vCPUs (AMD EPYC), summing to 40 min.", "The learned potential PET-OMat, finite-difference Hessian to precondition DFT's relaxation, 4 runs: from 10 s to 13 s (both of those: 20 atoms) on 4 vCPUs (AMD EPYC), summing to 46 s.", "VASP, optB88-vdW relaxation, 2 runs (10 atoms, spin-polarised): 15 min (240 k-points, 5 steps) and 25 min (100 k-points, 9 steps) on 16 vCPUs (AMD EPYC).", "VASP, optB88-vdW relaxation, 2 runs (20 atoms, spin-polarised): 8.7 min (60 k-points, 3 steps) and 8.8 min (32 k-points, 5 steps) on 32 vCPUs (AMD EPYC).", "VASP, optB88-vdW single point with band energies (20 atoms, 60 k-points, bands at 170 k-points, spin-polarised): 20 min on 32 vCPUs (AMD EPYC).", "Together these used 56 vCPU-hours."]}}